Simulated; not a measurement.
{"formula": "Cu2CdGeSeS3", "space_group": "Cm", "property": "point defect", "of": {"defect": "Li on Cd's site"}, "method": {"name": "HSE06 supercell at one k-point, with the atoms held where r²SCAN left them after a search in PBEsol, and corrected for its size", "program": "VASP 6.6.1, with our DFT code for the band gap and the permittivities, and pydefect 0.10.1 for the correction"}, "notes": ["Charges from +1 to −1 were calculated, in a supercell of 48 atoms whose images lie 10.3 Å apart. There, at one mean-value k-point, away from Γ, VASP relaxed eight defect structures with PBEsol, and then, with r²SCAN, the best at each charge that the defect held. A relaxation stops, often at its first step in the second functional, once it is predicted to gain under 4 meV more in the first or 8 meV in the second, and that gain is counted. One that runs out of steps may have up to 50 meV left. The size correction (after Kumagai and Oba) uses a static permittivity of 11.4 to 11.7 by axis.", "Only the nearest neighbours are listed, so longer bonds may be left out.", "A shallow level's depth isn't the hybrid's own, since the model takes its mass and permittivity from the study in r²SCAN.", "The remaining notes are on the crystal's structure and ground state.", "r²SCAN puts Cu's and Ag's filled d levels too high, so such a compound's gap is typically 0.6 to 1.1 eV too narrow, and can close."], "caution": "Some of these results are doubtful; see the notes after them.", "structure": {"cell": {"a": 7.872, "b": 7.862, "c": 6.581, "beta": 126.17}, "sites": [["Cu", "4b", 0, 0.2353, 0], ["Cd", "2a", 0.4909, 0, 0.4775], ["Ge", "2a", 0.9838, 0, 0.4829], ["Se", "2a", 0.3571, 0, 0.762], ["S", "2a", 0.8914, 0, 0.7488], ["S", "4b", 0.3561, 0.2743, 0.2184]], "relaxed_in": "r²SCAN", "starting_structure": "a calculated one from the Open Quantum Materials Database"}, "values": {"host_band_gap_eV": 1.41, "stable_charges": [0, -1], "transition_levels": [{"charges": "0/-1", "above_valence_band_eV": 0.07, "below_conduction_band_eV": 1.34, "kind": "shallow acceptor"}]}, "ground_state": {"method": "r²SCAN", "program": "our DFT code", "energy_above_hull_meV_per_atom": 14, "magnetic_order": "none"}, "notes_on_the_results": {"notes": ["VASP then ran HSE06 on two of the defect's structures and on the perfect cell, with the atoms held. Those are the states that were stable in r²SCAN or might become so, and the hybrid hasn't tested any other charge. The valence-band top is the perfect cell's highest level, moved by r²SCAN's step from its k-point to the true top, and the gap of 1.4 eV is HSE06's by our DFT code.", "As the Fermi level rises through the gap, the defect's charge goes from 0 to −1. (0/−1) is shallow: no deeper state of its hole was found, and a hydrogen-like model with a calculated band mass of 0.64 free-electron masses binds it by roughly 0.065 eV. No positive state was found to be stable in the gap.", "Counting from the valence-band top, the study from r²SCAN's energies, in the same gap, has (0/−1) shallow, about 0.065 eV from the valence-band top by a hydrogen-like model.", "At a charge of −1, it has 3 S at 2.47 Å and 1 Se at 2.57 Å, where Cd had 3 S at 2.55 Å and 1 Se at 2.63 Å.", "In HSE06 some of the charge is in a band at a charge of 0, so that state is left out.", "These further numbers aren't settled. A state at a charge of 0 isn't counted, since some of the charge is in a band. If it is counted, then by HSE06's own states, at 0 and −1, (0/−1) lies 0.17 eV above the valence-band top. The energy of so spread a hole depends on the cell. At its one k-point, the perfect crystal's highest filled level lies 0.15 eV below the valence-band top, and the hole gains up to 0.13 eV by exchange with itself."], "on_the_method": {"known_error": "Only two deep acceptors' levels were checked, which were 0.06 and 0.13 eV deeper than measured."}}, "run_times": {"this_property": ["Our DFT code, r²SCAN single point (8 atoms, 60 k-points): 10 s on 4 vCPUs (Intel Xeon 6975P-C).", "Our DFT code, HSE06 single point with band energies (8 atoms, 100 k-points, bands at 2 k-points): 41 s on 16 vCPUs (AMD EPYC).", "Our DFT code, r²SCAN single point with band energies (8 atoms, 128 k-points, bands at 4 k-points): 9 s on 4 vCPUs (AMD EPYC).", "Our DFT code, r²SCAN DFPT Γ-point phonons, permittivity and Born charges with their ground state (8 atoms, 245 k-points, further k-points of its own for the field's response): 5.5 min on 4 vCPUs (AMD EPYC 9R45).", "pydefect, finite-size charge corrections, 8 runs: 2 to 3 s each on 4 vCPUs (AMD EPYC), summing to 17 s.", "Its runs, timed or not, include those on the perfect crystal, and the semilocal search for the defect's structures."]}}